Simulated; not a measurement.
{"formula": "NaYCu2Sb2", "space_group": "P-3m1", "property": "optical response and colour of a metal", "method": {"name": "r²SCAN", "program": "dft", "known_error": "In our tests on 21 metals, its reflectance near 633 nm missed the measured one by 4 percentage points in the median, but by 19 to 28 in copper, TiN and AuAl₂, and in an earlier test by 38 in VN."}, "notes": ["The spectrum is that of independent particles, without local fields or spin–orbit coupling. The free electrons' damping isn't calculated, but taken as 0.1 eV. The transitions between bands are smeared by 0.1 eV, and their lifetimes, which would smooth peaks and dips, are left out.", "A reflectance is a flat surface's at normal incidence, and the colour is that of its mirror reflection in daylight. They and ε are means over polarisations. The film is free-standing and has that mean ε, and the sunlight is AM1.5G. The sphere is far smaller than the wavelength, and a value for a range is a mean over photon energy. The dip is the lowest clear local minimum from 390 to 750 nm, and its place is only rough.", "r²SCAN puts the filled d bands of Cu too high, so any transitions from them begin too low, in a true metal by some tenths of an eV.", "The lowest plasmon is taken as the first energy at which ε₁ rises through zero with an ε₂ under 2, or under 5 if that zero is sharp. The strongest peak of energy loss can lie far higher."], "values": {"unscreened_plasma_energy_of_free_electrons_eV": 2.34, "least_unscreened_plasma_energy_over_polarisations_eV": 1.11, "polarisation_of_plasmon_and_onset": "across c", "lowest_plasmon_eV": 0.71, "interband_onset_eV": null, "width_of_clear_window_above_plasmon_eV": 0.19, "reflectance_percent": {"450 nm": 37, "550 nm": 41, "633 nm": 47, "650 nm": 48}, "permittivity_at_633_nm": {"ε1": 6.4, "ε2": 19}, "dip_in_reflectance": {"wavelength_nm": 460, "reflectance_percent": 37}, "interband_ε2": {"0.5 eV": 1.1, "0.75 eV": 0.38, "1 eV": 3.8, "1.25 eV": 6.9, "1.5 eV": 10, "2 eV": 17, "3 eV": 12, "5 eV": 9.8}, "colour_CIELAB": {"L*": 71, "a*": 5, "b*": 4, "C*": 6}, "sunlight_absorbed_by_an_opaque_piece_percent": 59, "daylight_through_a_10_nm_film_percent": 34, "width_of_hyperbolic_range_eV": 0.34, "absorption_of_a_small_sphere_in_water_um2_per_um3": {"400 to 700 nm": 13, "700 to 1350 nm": 2.7}, "mean_interband_ε2_from_800_to_2500_nm": 4.3}, "structure": {"cell": {"a": 4.391, "c": 8.289}, "sites": [["Na", "1a", 0, 0, 0], ["Y", "1b", 0, 0, 0.5], ["Cu", "2d", "1/3", "2/3", 0.2819], ["Sb", "2d", "1/3", "2/3", 0.7375]], "relaxed_in": "r²SCAN", "starting_structure": "a calculated one from the Open Quantum Materials Database"}, "ground_state": {"method": "r²SCAN", "program": "dft", "energy_above_hull_meV_per_atom": 1, "magnetic_order": "none"}, "notes_on_the_results": {"notes": ["The free electrons' plasma energy is 2.34 eV (2.8 across c and 1.1 along c). The plasmon is given for light polarised across c, where the crystal conducts best. With the transitions between bands, the lowest plasmon lies at 0.71 eV, where that polarisation's ε₁ rises through zero and ε₂, with the free electrons' part, is 2.1. With such a loss a zero counts only if its width is under a fifth of its energy, and this one's width is 0.07 eV, which depends on the assumed damping. By axis, the lowest plasmons are: 0.71 eV across c and none under 8 eV (a zero at 0.27 eV is too damped) along c.", "Up to 8 eV, the mean ε₂ of the transitions between bands has local peaks of 20 at 1.9 eV and 13 at 3.7 eV. For light polarised across c, the ε₂ of the transitions between bands is already over 1 at 0.3 eV, the lowest energy that is looked at, so no onset is given. But it falls under 1 higher up. Counting only energies below 5 eV, it stays there longest from 0.52 eV, and that stretch ends at 0.90 eV. It stays under 1 from the plasmon up to 0.90 eV, which is a clear window of 0.19 eV.", "At 633 nm, by axis, ε is 7.5 + 22i across c and 4.1 + 12i along c. Depending on the polarisation, it reflects 51% across c and 40% along c, a contrast of 11 points.", "Between 0.5 and 5 eV, a small sphere of it in water absorbs with its most prominent peak at 0.66 eV, where its cross-section for each volume is 18 μm² per μm³ and ε is −3.1 + 2.6i for the polarisation that absorbs most. By 5 eV that cross-section has risen further, to 48. The sphere's plasmon needs ε₁ near −3.5 and a small ε₂.", "From 0.32 eV to 0.66 eV the crystal is hyperbolic: ε₁ is negative for one polarisation and positive for another, and in both larger in size than ε₂. The loss matters least at 0.52 eV, where ε is −18 + 6.0i across c and 12 + 0.86i along c. Its lower end is set by the positive ε₁, and just beyond it ε is 3.3 + 3.8i along c. Its upper end is set by the negative ε₁, and just beyond it ε is −2.4 + 2.5i across c."]}, "run_times": {"this_property": ["r²SCAN single point with independent-particle optics (6 atoms, 576 k-points, 90 bands, k·p interpolation between the k-points): 63 s on 4 vCPUs (Intel Xeon)."]}}